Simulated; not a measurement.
{"molecule": "CFClBr2", "what": "The cross section and rate for the ionisation of dibromochlorofluoromethane by electrons, with its polarisability, in the gas", "formula": "CBr2ClF", "about": "Each species is calculated as one molecule in vacuum, in its lowest form found. Molecules are chosen to fill series, and some have never been made.", "series": ["The ions of CClBr2X, in the gas", "The ions of CFBr2X, in the gas", "The ions of CFClX2, in the gas", "The ions of CFClBrₙ, in the gas"], "method": {"structure": "The lowest form found of the neutral, a singlet, from starts that the learned potential OrbMol-v2 proposed. It was relaxed in ωB97X-D3(BJ), in PySCF.", "cross_section": "The binary-encounter-Bethe (BEB) model of Kim and Rudd (Phys. Rev. A 50, 3954), a formula with no fitted constant, on the binding and kinetic energies of Hartree–Fock orbitals from PySCF 2.15.1. Those are in def2-TZVP. The level with the largest share (94%) of the orbital that ωB97X-D3(BJ)'s ion lacks is moved to ωB97M-V's vertical ionisation energy, as is any that lies above that, and the others keep Hartree–Fock's energies, which are often too deep. The rates depend strongly on those levels, so they're rougher than the peak. It's the total over all the ions that a collision gives, but leaves out excitation followed by autoionisation. Orbitals of like energies are listed together. Atoms beyond Ne have that basis uncontracted, and SBKJC core potentials, after Huo and Kim (Chem. Phys. Lett. 319, 576). Ionisation from those cores is left out.", "on_G₀W₀'s_levels": "The same sum, on ωB97X-D3(BJ)'s orbitals in that basis, with their binding energies from PySCF's G₀W₀ (density-fitted, by analytic continuation), and with no level moved. Each estimates a band of the photoelectron spectrum, without spin–orbit coupling, though beyond about 20 eV a real band often breaks up into satellites. Levels that DFT puts deeper than 40 eV only keep DFT's energies, and are marked so. A level's make-up is Löwdin's, in the free atoms' orbitals.", "dipole_and_polarisability": "ωB97M-V without its VV10 term, in PySCF, with all electrons in x2c-TZVPPall and diffuse functions. The polarisability is the electronic part alone, from the dipole in small static fields."}, "checks_against_measurements": ["On 13 measured peak cross sections of main-group molecules (etchants, CO2 and halides of Si, Ga, Ge and Sn), BEB on Hartree–Fock's levels is off by a mean of 1.54 Å² (20.6%), and it misses the limits that were set beforehand (20% in values, 50% in their differences, and 85% of those with the right sign). Its mean signed error is -9.8%, and its largest is 3.71 Å². Its differences between related molecules are 38% off, and 10 of the 11 that are clearly not zero have the right sign. On those 13, BEB on G₀W₀'s levels is off by 22.7%, and misses the limits too. On 7 more (alcohols, oxides of nitrogen and C2H2), which are too few to judge, the two are off by 12.5% and 20.6%, or 16.1% and 19.5% with a rough value for SiMe4.", "The rates, and the cross sections away from the peak, aren't checked.", "On 240 measured photoelectron bands up to 20 eV, of 50 small closed-shell molecules with no metal (matched in order), G₀W₀ is off by a mean of 0.24 eV (1.6%) and at most 1.0 eV, which passes the limit of 3% that was set beforehand. On 58 measured first bands of closed shells, many with heavy atoms, G₀W₀ is off by a mean of 0.15 eV (1.3%) and at most 0.5 eV, which passes the limit of 3% that was set beforehand. Radicals' aren't checked.", "On 16 measured polarisabilities (of hydrides, halides, three metallocenes and OsO4), ωB97M-V is off by a mean of 0.31 Å³ (3.6%), which passes the limit of 6% that was set beforehand, as do its trends. Its mean signed error is -2.2%, and its largest is 0.93 Å³. Its differences between related molecules are 11% off, and 23 of the 23 that are clearly not zero have the right sign."], "vertical_ionisation_energy_eV": {"ωB97M-V": 10.74, "PBE0-D3(BJ)": 10.44, "r²SCAN-D4": 10.26, "B2GP-PLYP-D3(BJ)": 10.67, "CCSD(T)": 10.81}, "Hartree–Fock_orbitals_[binding_eV,kinetic_eV,electrons]": [[11.4, 20.6, 2, "moved to the ionisation energy"], [11.8, 21.0, 2], [12.1, 21.0, 2], [12.7, 20.6, 2], [13.0, 27.4, 2], [13.8, 25.9, 2], [15.7, 34.8, 2], [15.8, 40.8, 2], [19.6, 44.1, 2], [20.6, 69.8, 4], [24.2, 59.4, 2], [29.0, 15.1, 2], [29.9, 16.9, 2], [32.8, 24.1, 2], [45.9, 98.9, 2], [313.2, 436.6, 2], [717.2, 1013.4, 2]], "BEB_cross_section_Å²": {"12 eV": 0.199, "15 eV": 1.7, "20 eV": 4.55, "30 eV": 8.51, "50 eV": 11.8, "70 eV": 12.5, "100 eV": 12.2, "200 eV": 9.65, "500 eV": 5.66, "1000 eV": 3.43}, "its_peak": {"eV": 74, "Å²": 12.6}, "BEB_rate_coefficient_for_Maxwellian_electrons_m³_per_s": {"kT = 2 eV": {"value": 2.3e-16, "with_the_methods'_highest_and_lowest_ionisation_energies": [2.2e-16, 2.6e-16]}, "kT = 3 eV": {"value": 2.2e-15, "with_the_methods'_highest_and_lowest_ionisation_energies": [2.2e-15, 2.4e-15]}, "kT = 5 eV": {"value": 1.6e-14, "with_the_methods'_highest_and_lowest_ionisation_energies": [1.6e-14, 1.6e-14]}, "kT = 10 eV": {"value": 8.5e-14, "with_the_methods'_highest_and_lowest_ionisation_energies": [8.5e-14, 8.7e-14]}}, "on_G₀W₀'s_levels": {"G₀W₀_levels_[binding_eV,kinetic_eV,electrons,make-up]": [[10.8, 21.1, 2, "93% Br 4p"], [11.2, 21.9, 2, "87% Br 4p"], [11.5, 22.3, 2, "74% Br 4p, 24% Cl 3p"], [12.0, 21.8, 2, "91% Br 4p"], [12.3, 29.1, 2, "51% Cl 3p, 38% Br 4p"], [13.0, 27.2, 2, "71% Cl 3p, 21% Br 4p"], [14.4, 46.9, 2, "35% F 2p, 27% Br 4p"], [14.5, 53.5, 2, "42% F 2p, 23% Br 4p"], [18.0, 55.2, 4, "50% F 2p"], [18.2, 49.0, 2, "32% F 2p, 24% Cl 3p"], [21.6, 59.6, 2, "39% F 2p"], [25.6, 15.8, 4, "64% Br 4s"], [28.1, 25.4, 2, "37% Cl 3s, 22% C 2s"], [39.4, 97.7, 2, "75% F 2s"], [286.6, 436.1, 2, "100% C 1s", "DFT's"], [675.4, 1012.8, 2, "100% F 1s", "DFT's"]], "BEB_cross_section_Å²": {"12 eV": 0.308, "15 eV": 2.16, "20 eV": 5.32, "30 eV": 9.69, "50 eV": 13.2, "70 eV": 13.9, "100 eV": 13.5, "200 eV": 10.6, "500 eV": 6.19, "1000 eV": 3.74}, "its_peak": {"eV": 72, "Å²": 13.9}, "BEB_rate_coefficient_for_Maxwellian_electrons_m³_per_s": {"kT = 2 eV": 2.9e-16, "kT = 3 eV": 2.7e-15, "kT = 5 eV": 1.9e-14, "kT = 10 eV": 9.8e-14}, "agreement": "Its first level, at 10.85 eV, is within 1% of ωB97M-V's vertical ionisation energy without its spin–orbit shift. Its peak is 11% above that on Hartree–Fock's levels, and its rate at kT = 3 eV is 22% above theirs."}, "in_ωB97M-V": {"dipole_moment_D": 0.54, "mean_polarisability_Å³": 10.7}, "atoms_in_ωB97X-D3(BJ)_Å": "C 0.000 0.000 0.000; F -0.988 -0.635 -0.649; Cl 1.471 -0.144 -0.939; Br -0.496 1.849 0.199; Br 0.218 -0.820 1.727", "run_times": ["ωB97X-D3(BJ) relaxations of a neutral species, with its vibrations, and its single points in four functionals and with spin–orbit coupling, and its ions at that structure, its Hartree–Fock orbitals and its dipole in small fields, in PySCF (5 atoms): 524 s on 4 vCPUs (AMD EPYC).", "ωB97X-D3(BJ) single points of a neutral and its cation, with the neutral's Hartree–Fock orbitals and G0W0 levels, in PySCF (5 atoms): 81 s on 4 vCPUs (AMD EPYC)."]}